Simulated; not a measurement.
{"material": "amorphous SiO₂/largely crystalline HfO₂ with an oxide layer of Be, at 10.9×10¹⁴ cations/cm²", "family": "thinner and thicker dipole layers between amorphous silica and largely crystalline hafnia", "design": {"dopant": "Be", "codopant": null, "share": 50, "cations": 12}, "added_cations_1e14_per_cm2": {"Be": 10.88}, "method": "Learned potentials made this structure. NEP89 quenched the two films, and PET-MAD relaxed them, and then, with every mass set to 25 u, melted the middle of the stack at 5000 K, held it at 3200 K for 4.5 ps, cooled it to 1400 K in 9 ps and then to 100 K, and relaxed it. r²SCAN at 500 eV (PAW, Γ point, dipole correction) then relaxed it for up to 12 steps, towards 0.12 eV/Å. Atoms tagged 0 stayed where the potentials put them, and those tagged 2 moved as one body. The undoped stacks' and crystalline oxides' values were calculated beforehand in the DFT code, with the same PAW files. A threshold shift is the vacuum step of a blank, which is the same stack with a layer of HfO₂, less this stack's. The blank's layer has as many cations as this one. What HSE06 adds to the blank is taken from a blank with eight. No cell was tested for whether bonds still join the silica to the hafnia.", "check_against_measurements": "At this dose the method failed its check. With La, Al and Y, mean shifts from the blank were 0.37 V off, where predicting no shift gives 0.29, though the three came out in the measured order. From the stack with no layer, which wasn't the check's zero, they were 0.20 V off. The measured values were interpolated or scaled from other doses, and the other elements and quantities are unchecked at this one. No measured shift was compared for Be.", "limits": "There is no silicon channel, gate metal or fixed charge, and the layer was put at the interface by hand. The potentials have no explicit long-range electrostatics. PET-MAD's energies favour large dipoles more than r²SCAN's do, so it probably exaggerates differences between layers. The slab's free faces can set its gap. The melt's height is fixed by an assumed volume for each oxide, which the added thickness mostly repeats.", "note": "This is one small glass. Its step scatters from glass to glass by 0.6 to 1.2 V, depending on the layer, so only the mean of many is a prediction. A state's shares are as the DFT code divides it among the atoms, and another division would give other shares.", "zero_of_the_shifts": "The blank only adds HfO₂ to HfO₂, which should shift nothing, yet its vacuum step lies 0.41 ± 0.05 V from that of the stack with no layer, for an unknown cause. So the zero of these shifts is unsure by about that much, and those from the blank were mostly more negative than the measured ones. This layer's mean shift is negative from the blank and positive from the stack with no layer, so the calculation doesn't show which way it moves a threshold.", "threshold_shift_of_all_cells_V": {"mean": -0.054, "standard_error": 0.084, "cells": 128, "mean_from_the_stack_with_no_layer": 0.356}, "r2SCAN": {"vacuum_step_hafnia_less_silica_eV": -1.341, "slab_gap_eV": 4.215, "highest_filled_state_shares": {"O": 0.94, "Si": 0.03, "Hf": 0.0, "Be": 0.02}, "lowest_empty_state_shares": {"O": 0.39, "Si": 0.0, "Hf": 0.61, "Be": 0.0}, "threshold_shift_V": 0.002, "largest_force_left_eV_per_angstrom": 0.113, "dopants": {"Be": {"effective_coordination_number": 3.46, "oxygen_bond_angstrom": 1.605, "share_of_its_oxygens_on_Si": 0.5, "share_of_its_oxygens_on_Hf": 0.5}}, "Si_O_Si_bridges": 41, "oxygens_on_one_Si": 14, "O_O_bonds": 0}, "structure_from_the_learned_potentials": {"cell_angstrom": [10.5, 10.5, 28.0], "elements": "O O O O O O O O O O Si O O Si O Si O Si Si Si O O Si O Si Si O O O O O O O O O Si Si Si Si O O O O Si Si Si Si O O O O O O Si O Si Si Si O Si Si O O O Si O O O O O O O Hf O O Hf O O O Hf Hf O Hf O Hf Hf Hf Hf O Hf O O Hf O O O Hf Hf Hf O O O O O O O O O O O O Hf Hf O Hf Hf O O O Hf O O Hf O O O O O Hf O O O O O O Hf O O Hf O O O O Hf Be O Be Be O O Be Be O Be Be O Be O O O O Be O Be O O Be Be", "tags": "000000101001100110010111001110000001011111110011010100101011101010111111111211222211112211212122112222211112221211221211111121212122122122112222111111111111111111111111", "positions_angstrom": [[5.554, 1.892, 6.193], [6.562, 4.452, 5.685], [10.26, 9.547, 7.631], [0.335, 1.472, 8.75], [4.855, 10.169, 7.558], [3.696, 0.195, 5.217], [10.248, 3.908, 11.281], [0.95, 10.071, 5.304], [0.915, 8.192, 12.146], [6.982, 8.707, 7.659], [5.445, 3.518, 6.488], [1.54, 4.504, 15.109], [4.477, 0.649, 11.529], [2.313, 3.588, 6.121], [0.058, 5.784, 7.896], [3.465, 7.355, 9.569], [3.233, 3.589, 17.504], [0.138, 5.9, 6.282], [1.889, 1.726, 8.353], [6.454, 8.082, 13.38], [4.656, 7.613, 8.463], [2.072, 7.319, 8.747], [2.625, 5.754, 15.329], [8.042, 3.762, 9.597], [2.177, 0.62, 5.677], [10.296, 10.442, 8.959], [7.65, 4.366, 12.101], [3.522, 8.634, 10.626], [8.551, 2.05, 11.633], [8.821, 9.131, 5.6], [3.919, 3.954, 6.03], [5.776, 3.847, 8.078], [0.394, 7.495, 5.932], [2.238, 0.575, 7.286], [6.264, 9.827, 5.417], [4.791, 9.507, 11.171], [7.304, 8.705, 6.045], [3.474, 1.926, 10.919], [0.658, 6.569, 9.18], [0.165, 6.021, 12.728], [8.819, 0.142, 9.696], [6.404, 5.643, 10.12], [2.521, 4.574, 12.463], [3.824, 4.803, 11.517], [7.601, 5.665, 6.128], [6.919, 4.729, 8.882], [8.439, 0.45, 11.272], [5.253, 8.859, 12.577], [7.612, 5.646, 7.75], [3.76, 5.977, 10.408], [9.173, 5.46, 5.681], [1.514, 10.497, 12.978], [2.057, 3.175, 7.669], [10.387, 9.056, 6.088], [0.796, 9.963, 10.209], [5.102, 0.3, 6.074], [6.659, 5.622, 11.707], [5.566, 8.991, 8.424], [1.182, 5.793, 10.513], [0.629, 9.817, 11.835], [8.76, 3.542, 11.052], [7.103, 7.134, 5.591], [5.189, 5.276, 12.45], [1.957, 2.213, 5.255], [0.738, 7.294, 13.536], [1.336, 4.87, 5.771], [5.829, 9.461, 9.934], [7.139, 7.025, 12.297], [2.175, 2.062, 11.771], [10.037, 7.426, 9.959], [3.093, 1.549, 9.415], [6.967, 0.209, 11.831], [7.459, 3.244, 14.202], [8.384, 6.82, 15.976], [8.274, 7.046, 19.045], [1.236, 7.228, 21.25], [2.66, 8.707, 17.58], [0.141, 7.178, 17.176], [8.236, 5.862, 22.726], [9.987, 4.563, 22.355], [4.739, 1.978, 21.253], [4.739, 5.859, 22.722], [10.18, 5.734, 18.533], [10.148, 1.598, 17.18], [1.416, 2.805, 17.546], [7.856, 8.303, 17.405], [6.485, 9.811, 22.352], [6.489, 4.566, 22.353], [3.856, 4.945, 14.627], [6.213, 0.495, 18.549], [6.485, 8.339, 20.96], [7.534, 2.32, 15.907], [1.236, 1.977, 21.254], [1.375, 6.907, 19.174], [1.235, 8.668, 22.775], [8.234, 0.61, 22.73], [4.553, 8.398, 17.064], [9.829, 0.292, 18.707], [9.984, 9.813, 22.353], [2.987, 3.088, 20.969], [9.987, 3.089, 20.967], [8.233, 8.668, 22.772], [4.74, 3.419, 22.78], [5.759, 7.093, 14.506], [0.812, 9.526, 18.736], [4.663, 6.888, 19.081], [1.274, 4.424, 18.857], [4.733, 0.609, 22.725], [9.987, 8.338, 20.963], [2.986, 8.34, 20.963], [2.644, 1.126, 16.984], [8.236, 7.227, 21.248], [3.174, 5.373, 18.663], [10.299, 4.185, 16.902], [4.736, 7.227, 21.248], [2.988, 4.563, 22.355], [5.115, 4.325, 18.636], [1.237, 5.858, 22.724], [4.672, 1.772, 19.226], [6.483, 5.707, 18.714], [3.13, 6.282, 16.779], [8.202, 4.629, 18.346], [4.242, 1.183, 15.46], [5.349, 1.78, 17.0], [8.237, 3.42, 22.78], [8.103, 1.83, 18.957], [9.984, 5.81, 20.768], [6.336, 9.521, 17.065], [8.237, 1.976, 21.255], [1.259, 1.627, 19.164], [1.236, 3.416, 22.783], [2.979, 0.561, 20.769], [7.546, 8.998, 14.06], [2.986, 5.812, 20.769], [9.982, 0.56, 20.77], [2.704, 10.49, 18.657], [4.736, 8.667, 22.776], [6.484, 0.561, 20.769], [8.632, 2.94, 17.32], [6.192, 6.87, 17.038], [1.233, 0.608, 22.727], [6.488, 5.811, 20.765], [6.489, 3.09, 20.966], [2.985, 9.814, 22.353], [0.197, 6.926, 11.28], [4.612, 9.717, 18.725], [10.467, 4.259, 15.301], [5.885, 0.961, 12.562], [5.78, 1.801, 13.831], [9.325, 3.731, 14.501], [1.263, 8.074, 18.061], [2.733, 3.812, 13.966], [9.182, 9.236, 16.257], [9.788, 7.603, 15.946], [4.607, 2.87, 18.05], [4.245, 9.76, 15.574], [6.93, 6.353, 15.57], [9.55, 10.134, 12.152], [2.848, 2.216, 14.268], [8.123, 9.8, 18.817], [2.053, 7.003, 14.447], [5.256, 5.54, 14.186], [4.318, 3.341, 10.946], [8.9, 9.043, 14.7], [6.578, 4.873, 14.86], [10.153, 8.038, 14.447], [2.079, 1.394, 13.114], [0.866, 4.854, 11.745]]}, "structure_after_r2SCAN": {"cell_angstrom": [10.5, 10.5, 28.0], "elements": "O O O O O O O O O O Si O O Si O Si O Si Si Si O O Si O Si Si O O O O O O O O O Si Si Si Si O O O O Si Si Si Si O O O O O O Si O Si Si Si O Si Si O O O Si O O O O O O O Hf O O Hf O O O Hf Hf O Hf O Hf Hf Hf Hf O Hf O O Hf O O O Hf Hf Hf O O O O O O O O O O O O Hf Hf O Hf Hf O O O Hf O O Hf O O O O O Hf O O O O O O Hf O O Hf O O O O Hf Be O Be Be O O Be Be O Be Be O Be O O O O Be O Be O O Be Be", "tags": "000000101001100110010111001110000001011111110011010100101011101010111111111211222211112211212122112222211112221211221211111121212122122122112222111111111111111111111111", "positions_angstrom": [[5.554, 1.892, 6.193], [6.562, 4.452, 5.685], [10.26, 9.547, 7.631], [0.335, 1.472, 8.75], [4.855, 10.169, 7.558], [3.696, 0.195, 5.217], [10.191, 3.913, 11.273], [0.95, 10.071, 5.304], [0.782, 8.229, 12.129], [6.982, 8.707, 7.659], [5.445, 3.518, 6.488], [1.284, 4.499, 14.92], [4.364, 0.619, 11.487], [2.313, 3.588, 6.121], [0.058, 5.784, 7.896], [3.416, 7.34, 9.495], [2.917, 3.462, 17.324], [0.138, 5.9, 6.282], [1.889, 1.726, 8.353], [6.284, 8.089, 13.35], [4.656, 7.613, 8.463], [2.026, 7.356, 8.675], [2.383, 5.713, 15.198], [8.023, 3.766, 9.591], [2.177, 0.62, 5.677], [10.296, 10.442, 8.959], [7.553, 4.419, 12.056], [3.43, 8.585, 10.587], [8.429, 2.092, 11.648], [8.821, 9.131, 5.6], [3.919, 3.954, 6.03], [5.776, 3.847, 8.078], [0.394, 7.495, 5.932], [2.238, 0.575, 7.286], [6.264, 9.827, 5.417], [4.667, 9.486, 11.125], [7.304, 8.705, 6.045], [3.404, 1.904, 10.885], [0.608, 6.64, 9.14], [-0.015, 6.065, 12.655], [8.806, 0.188, 9.678], [6.346, 5.663, 10.073], [2.381, 4.581, 12.335], [3.71, 4.789, 11.419], [7.601, 5.665, 6.128], [6.919, 4.729, 8.882], [8.365, 0.494, 11.237], [5.113, 8.911, 12.561], [7.612, 5.646, 7.75], [3.67, 5.92, 10.274], [9.173, 5.46, 5.681], [1.423, 10.519, 12.971], [2.057, 3.175, 7.669], [10.387, 9.056, 6.088], [0.772, 9.97, 10.216], [5.102, 0.3, 6.074], [6.543, 5.653, 11.662], [5.566, 8.991, 8.424], [1.089, 5.87, 10.485], [0.538, 9.848, 11.829], [8.694, 3.575, 11.065], [7.103, 7.134, 5.591], [5.054, 5.288, 12.359], [1.957, 2.213, 5.255], [0.54, 7.324, 13.49], [1.336, 4.87, 5.771], [5.762, 9.446, 9.944], [6.985, 7.071, 12.244], [2.048, 2.046, 11.646], [9.974, 7.509, 9.886], [3.111, 1.516, 9.373], [6.895, 0.227, 11.778], [7.225, 3.163, 14.041], [8.109, 6.765, 15.817], [7.932, 6.909, 18.871], [0.879, 7.067, 21.06], [2.333, 8.595, 17.371], [-0.113, 7.011, 16.987], [7.878, 5.702, 22.536], [9.629, 4.402, 22.165], [4.381, 1.818, 21.063], [4.381, 5.699, 22.532], [9.873, 5.588, 18.343], [9.84, 1.471, 16.996], [1.103, 2.664, 17.379], [7.525, 8.197, 17.275], [6.127, 9.651, 22.162], [6.131, 4.406, 22.163], [3.636, 4.933, 14.502], [5.884, 0.367, 18.376], [6.127, 8.178, 20.77], [7.244, 2.243, 15.742], [0.878, 1.816, 21.064], [1.053, 6.771, 18.997], [0.877, 8.507, 22.585], [7.876, 0.449, 22.539], [4.224, 8.288, 16.866], [9.496, 0.114, 18.479], [9.626, 9.653, 22.163], [2.63, 2.928, 20.778], [9.629, 2.928, 20.777], [7.876, 8.508, 22.582], [4.382, 3.258, 22.589], [5.543, 7.058, 14.401], [0.49, 9.371, 18.57], [4.34, 6.724, 18.918], [0.949, 4.274, 18.697], [4.375, 0.449, 22.535], [9.629, 8.178, 20.773], [2.628, 8.179, 20.773], [2.339, 1.0, 16.798], [7.878, 7.066, 21.058], [2.864, 5.223, 18.502], [10.018, 4.069, 16.717], [4.378, 7.067, 21.058], [2.63, 4.402, 22.165], [4.816, 4.164, 18.447], [0.879, 5.698, 22.533], [4.297, 1.619, 19.032], [6.16, 5.559, 18.534], [2.875, 6.185, 16.661], [7.904, 4.504, 18.168], [3.957, 1.086, 15.316], [5.063, 1.667, 16.834], [7.879, 3.259, 22.589], [7.769, 1.686, 18.755], [9.626, 5.65, 20.577], [6.024, 9.414, 16.892], [7.879, 1.816, 21.064], [0.921, 1.469, 18.974], [0.878, 3.256, 22.592], [2.621, 0.4, 20.578], [7.351, 9.016, 14.054], [2.629, 5.651, 20.578], [9.624, 0.4, 20.579], [2.378, 10.354, 18.473], [4.378, 8.507, 22.586], [6.126, 0.401, 20.578], [8.342, 2.816, 17.152], [5.894, 6.754, 16.886], [0.876, 0.448, 22.537], [6.13, 5.65, 20.575], [6.131, 2.929, 20.775], [2.627, 9.654, 22.163], [0.094, 6.985, 11.22], [4.281, 9.577, 18.534], [10.224, 4.18, 15.131], [5.752, 0.892, 12.489], [5.562, 1.756, 13.714], [9.104, 3.6, 14.337], [0.96, 7.933, 17.88], [2.541, 3.81, 13.829], [8.947, 9.177, 16.262], [9.51, 7.508, 15.834], [4.286, 2.738, 17.872], [3.957, 9.664, 15.392], [6.674, 6.263, 15.445], [9.47, 10.195, 12.14], [2.642, 2.245, 14.15], [7.769, 9.662, 18.699], [1.865, 7.014, 14.371], [5.049, 5.499, 14.067], [4.242, 3.316, 10.932], [8.706, 9.058, 14.688], [6.353, 4.807, 14.724], [9.937, 8.054, 14.388], [1.913, 1.437, 13.012], [0.771, 4.909, 11.691]]}, "run_times": ["melt and quench of 2 cells with the learned potential PET-MAD, 64 runs (168 atoms): 2,757 to 4,748 s each on 4 vCPUs (AMD EPYC, Intel Xeon).", "r²SCAN relaxation, 128 runs (168 atoms): 110 to 756 s each on 16 vCPUs (AMD EPYC, Intel Xeon).", "HSE06 single point, 4 runs (168 atoms): 396 to 638 s each on 16 vCPUs (AMD EPYC, Intel Xeon)."]}